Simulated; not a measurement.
{"material": "HfCo on diamond(001)", "family": "contacts to diamond", "design": {"semiconductor": "diamond", "face": "(001)", "contact": "HfCo", "termination": null}, "name": "HfCo on diamond(001)", "semiconductor": "diamond", "semiconductor_face": "(001)", "contact": "HfCo", "contact_structure": "relaxed from COD 1525530", "contact_space_group": "Pm-3m", "spin": "collinear, started from parallel moments", "terminating_element": null, "segregated_element": null, "method": "Periodic cells of alternating semiconductor and contact, each with two interfaces and its own orientation of the contact, which takes the strain. The learned potential PET-MAD chose each cell's endings and arrangement. Our DFT code then relaxed all but the semiconductor's middle in r²SCAN (PAW, 480 eV). A barrier joins r²SCAN's Fermi level to the bulk's HSE06 band edges through the electrostatic potential in that middle, with spin–orbit coupling in the valence edge. It and the interface energy are means of the cell's two interfaces. The interface energy is against the bulk semiconductor and the strained contact, whose strain energy is r²SCAN's, at the chemical potentials given, which are in the middle of any range that is left free, and against the pure element for any added atoms. What any stress in that crystal adds to their difference is taken out. The comparison with measurements doesn't test that strain energy. The interface energy with no reservoir has each cell at the potentials that favour it least, of those that the two crystals allow. A relaxation has settled once its forces are under 0.12 eV/Å and the next step promises under 0.03 eV, or once they are under 0.35 eV/Å and two steps have gained under 0.03 eV.", "check_against_measurements": {"summary": "This method failed its comparison with measurements on such contacts. Against published hole barriers of 38 contacts on bare or terminated diamond, it was 0.62 eV off (root mean square), and 0.31 eV too high on average. The difference between two contacts or terminations was 0.66 eV off, which ties with the 0.67 eV of predicting none. Compounds and interface energies are unchecked. That comparison came before terminated faces were made to keep their order, and a rerun of most of those cases was no better. The calculated gap is 5.30 eV, against a measured 5.47 (as quoted by Baumann and Nemanich, Journal of Applied Physics 83, 2072, 1998). So these values are this method's, and aren't known to be a real contact's.", "properties": {}}, "notes": ["with one cell, the barrier is that of the arrangement found, and another search could give a different one", "every interface is clean and at 0 K; the search lets the outer 3 to 4 Å of each crystal mix, which for a reactive metal can take up most or all of the contact, as that may be only 11 Å thick", "the search is short and can miss the lowest arrangement, and the barriers have no image lowering or band bending", "the k-mesh is shifted to leave out the zone's centre, so states at a band's very edge aren't sampled; a negative barrier means that the Fermi level lies in the band, and its size is rough", "VASP supplied the band edges' small steps from the k-mesh to the true extrema, and the spin–orbit shift"], "electron_barrier_eV": 4.4, "hole_barrier_eV": 0.89, "hse06_band_gap_eV": 5.3, "interface_energy_J_per_m2": 3.16, "interface_energy_with_no_reservoir_J_per_m2": 3.37, "values_are": "means over the cells", "cells_without_a_result": 0, "barrier_standard_error_eV": 0.14, "barrier_standard_error_is": "from the 0.14 eV by which such a contact's cells usually scatter", "chemical_potentials_against_the_elements_eV": {"C": 0.0, "Hf": -0.43, "Co": -0.43}, "cells": [{"contact_face": "(100)", "contact_strains_percent": [0.5, 0.5], "area_angstrom2": 50.7, "formula": "C158Co22Hf25", "electron_barrier_eV": 4.4, "hole_barrier_eV": 0.89, "interface_energy_J_per_m2": 3.16, "k_mesh": [4, 4, 1], "largest_force_eV_per_angstrom": 0.256, "relaxation_settled": true, "thickest_mixed_layer_angstrom": 0.0, "contact_atoms": 47, "contact_atoms_over_3.6_angstrom_from_the_semiconductors": 33, "structure_from_the_learned_potential": {"lattice_angstrom": [[5.035, 5.035, 0.0], [-5.035, 5.035, 0.0], [0.264, 4.573, 32.658]], "species": ["Co", "Co", "Co", "Co", "Co", "Hf", "Hf", "Hf", "Hf", "Hf", "Co", "Co", "C", "C", "C", "C", "C", "C", "C", "C", "C", "C", "C", "C", "C", "C", "C", "C", "C", "C", "C", "C", "C", "C", "C", "C", "C", "C", "C", "C", "C", "C", "C", "C", "C", "C", "C", "C", "C", "C", "C", "C", "C", "C", "C", "C", "C", "C", "C", "C", "C", "C", "C", "C", "C", "C", "C", "C", "C", "C", "C", "C", "C", "C", "C", "C", "C", "C", "C", "C", "C", "C", "C", "C", "C", "C", "C", "C", "C", "C", "C", "C", "C", "C", "C", "C", "C", "C", "C", "C", "C", "C", "C", "C", "C", "C", "C", "C", "C", "C", "C", "C", "C", "C", "C", "C", "C", "C", "C", "C", "C", "C", "C", "C", "C", "C", "C", "C", "C", "C", "C", "C", "C", "C", "C", "C", "C", "C", "C", "C", "C", "C", "C", "C", "C", "C", "C", "C", "C", "C", "C", "C", "C", "C", "C", "C", "C", "C", "C", "C", "C", "C", "C", "C", "C", "C", "C", "C", "C", "C", "Hf", "Hf", "Hf", "Hf", "Hf", "Co", "Co", "Co", "Co", "Co", "Hf", "Hf", "Hf", "Hf", "Hf", "Co", "Co", "Co", "Co", "Co", "Hf", "Hf", "Hf", "Hf", "Hf", "Co", "Co", "Co", "Co", "Co", "Hf", "Hf", "Hf", "Hf", "Hf"], "cartesian_positions_angstrom": [[-2.468, 4.988, -11.384], [-0.637, 1.108, -11.257], [1.55, 7.216, -11.246], [-1.544, 7.918, -11.223], [0.526, 3.769, -11.137], [-0.35, 5.846, -9.825], [0.409, 9.275, -9.816], [2.531, 5.036, -9.656], [-1.471, 3.043, -9.28], [1.481, 2.05, -9.113], [-1.205, 7.692, -8.45], [1.307, 7.422, -8.413], [-1.282, 5.175, -7.991], [3.838, 4.777, -7.999], [1.225, 5.285, -7.984], [-3.748, 4.92, -7.972], [-0.301, 2.534, -7.195], [2.532, 5.026, -7.154], [-2.514, 5.044, -7.135], [-0.014, 5.112, -7.132], [0.016, 10.005, -7.12], [2.458, 2.507, -7.117], [-2.255, 2.515, -7.07], [0.006, 7.555, -7.024], [-0.041, 1.27, -6.288], [-0.042, 3.788, -6.284], [2.472, 3.745, -6.264], [2.584, 6.295, -6.234], [-2.533, 6.313, -6.232], [-2.466, 3.773, -6.219], [0.019, 8.793, -6.182], [-0.008, 6.318, -6.185], [1.233, 3.769, -5.367], [1.24, 1.275, -5.362], [1.277, 6.302, -5.338], [-3.754, 3.77, -5.325], [3.763, 3.777, -5.329], [-1.266, 6.298, -5.313], [-1.246, 1.234, -5.318], [-1.253, 3.806, -5.32], [1.25, 2.522, -4.459], [1.258, 5.035, -4.46], [-3.776, 5.044, -4.454], [1.271, 7.551, -4.443], [-1.27, 7.556, -4.44], [-1.254, 2.523, -4.449], [3.778, 5.025, -4.436], [-1.257, 5.042, -4.428], [0.0, 0.0, -3.561], [0.0, 2.518, -3.561], [-2.518, 2.518, -3.561], [-2.518, 5.036, -3.561], [2.518, 2.518, -3.561], [2.518, 5.036, -3.561], [0.0, 5.036, -3.561], [0.0, 7.553, -3.561], [0.0, 1.259, -2.67], [0.0, 3.777, -2.67], [-2.518, 3.777, -2.67], [-2.518, 6.294, -2.67], [2.518, 3.777, -2.67], [2.518, 6.294, -2.67], [0.0, 6.294, -2.67], [0.0, 8.812, -2.67], [-3.777, 3.777, -1.78], [1.259, 1.259, -1.78], [-1.259, 1.259, -1.78], [-1.259, 3.777, -1.78], [-1.259, 6.294, -1.78], [3.777, 3.777, -1.78], [1.259, 3.777, -1.78], [1.259, 6.294, -1.78], [-3.777, 5.036, -0.89], [1.259, 2.518, -0.89], [-1.259, 2.518, -0.89], [-1.259, 5.036, -0.89], [-1.259, 7.553, -0.89], [3.777, 5.036, -0.89], [1.259, 5.036, -0.89], [1.259, 7.553, -0.89], [-2.518, 2.518, 0.0], [-2.518, 5.036, 0.0], [0.0, 0.0, 0.0], [0.0, 2.518, 0.0], [0.0, 5.036, 0.0], [0.0, 7.553, 0.0], [2.518, 2.518, 0.0], [2.518, 5.036, 0.0], [-2.518, 3.777, 0.89], [-2.518, 6.294, 0.89], [0.0, 1.259, 0.89], [0.0, 3.777, 0.89], [0.0, 6.294, 0.89], [0.0, 8.812, 0.89], [2.518, 3.777, 0.89], [2.518, 6.294, 0.89], [-1.259, 1.259, 1.78], [-1.259, 3.777, 1.78], [-3.777, 3.777, 1.78], [1.259, 1.259, 1.78], [1.259, 3.777, 1.78], [1.259, 6.294, 1.78], [-1.259, 6.294, 1.78], [3.777, 3.777, 1.78], [-1.259, 2.518, 2.67], [-1.259, 5.036, 2.67], [-3.777, 5.036, 2.67], [1.259, 2.518, 2.67], [1.259, 5.036, 2.67], [1.259, 7.553, 2.67], [-1.259, 7.553, 2.67], [3.777, 5.036, 2.67], [0.0, 0.0, 3.561], [0.0, 2.518, 3.561], [-2.518, 2.518, 3.561], [-2.518, 5.036, 3.561], [2.518, 2.518, 3.561], [2.518, 5.036, 3.561], [0.0, 5.036, 3.561], [0.0, 7.553, 3.561], [0.001, 6.304, 4.45], [0.004, 8.8, 4.451], [-2.517, 6.306, 4.451], [-2.516, 3.764, 4.452], [2.518, 6.305, 4.448], [0.001, 1.271, 4.453], [2.514, 3.767, 4.452], [-0.008, 3.766, 4.45], [1.25, 3.758, 5.335], [1.261, 6.302, 5.336], [-1.25, 8.803, 5.336], [1.261, 1.268, 5.346], [-1.254, 1.263, 5.34], [-1.269, 3.759, 5.347], [-1.266, 6.306, 5.341], [1.262, 8.797, 5.344], [1.253, 5.03, 6.169], [3.795, 5.037, 6.196], [-1.284, 5.03, 6.19], [-3.779, 5.032, 6.204], [-1.263, 7.556, 6.268], [1.255, 7.547, 6.279], [-1.266, 2.508, 6.279], [1.256, 2.517, 6.283], [-0.022, 5.036, 7.01], [2.529, 5.031, 7.009], [-2.553, 5.024, 7.08], [-5.003, 5.038, 7.084], [-0.01, 7.532, 7.184], [2.521, 2.532, 7.185], [2.52, 7.528, 7.202], [-0.015, 2.54, 7.2], [-0.001, 3.876, 8.005], [2.512, 6.187, 8.008], [-0.017, 6.19, 8.012], [2.529, 3.877, 8.007], [-0.005, 8.865, 8.029], [-2.522, 6.233, 8.026], [-2.528, 3.819, 8.078], [0.001, 1.215, 8.078], [1.279, 4.234, 8.782], [1.232, 5.821, 8.791], [-1.273, 5.934, 8.85], [3.783, 4.124, 8.853], [3.736, 5.889, 8.86], [-1.228, 4.172, 8.862], [-3.735, 6.199, 8.943], [-3.825, 3.861, 8.948], [1.56, 1.655, 10.324], [0.957, 8.419, 10.331], [-1.259, 7.549, 10.652], [-0.256, 0.298, 10.674], [-2.248, 4.734, 10.692], [1.958, 6.507, 10.728], [0.577, 3.575, 10.726], [-0.12, 5.641, 12.33], [2.618, 4.439, 12.327], [0.958, 8.499, 12.388], [-3.476, 6.592, 12.386], [-1.268, 2.523, 12.451], [-1.264, 7.556, 13.736], [-0.284, 0.458, 13.771], [-2.249, 4.575, 13.803], [0.705, 3.526, 13.828], [1.796, 6.537, 13.862], [-3.282, 6.558, 15.304], [0.76, 8.555, 15.318], [-0.257, 5.593, 15.392], [-1.29, 2.53, 15.419], [2.764, 4.485, 15.371], [-0.26, 0.517, 16.822], [-1.262, 7.564, 16.865], [-2.279, 4.544, 16.882], [1.752, 6.546, 16.954], [0.742, 3.536, 16.858], [-3.262, 6.559, 18.379], [0.763, 8.577, 18.361], [-0.299, 5.559, 18.38], [-1.305, 2.548, 18.412], [2.782, 4.529, 18.331], [-0.258, 0.529, 19.854], [-1.245, 7.59, 20.006], [-2.317, 4.546, 19.978], [1.753, 6.513, 20.105], [0.737, 3.561, 19.87]]}, "structure_relaxed_in_r2scan": {"lattice_angstrom": [[5.035, 5.035, 0.0], [-5.035, 5.035, 0.0], [0.244, 4.525, 33.108]], "species": ["Co", "Co", "Co", "Co", "Co", "Hf", "Hf", "Hf", "Hf", "Hf", "Co", "Co", "C", "C", "C", "C", "C", "C", "C", "C", "C", "C", "C", "C", "C", "C", "C", "C", "C", "C", "C", "C", "C", "C", "C", "C", "C", "C", "C", "C", "C", "C", "C", "C", "C", "C", "C", "C", "C", "C", "C", "C", "C", "C", "C", "C", "C", "C", "C", "C", "C", "C", "C", "C", "C", "C", "C", "C", "C", "C", "C", "C", "C", "C", "C", "C", "C", "C", "C", "C", "C", "C", "C", "C", "C", "C", "C", "C", "C", "C", "C", "C", "C", "C", "C", "C", "C", "C", "C", "C", "C", "C", "C", "C", "C", "C", "C", "C", "C", "C", "C", "C", "C", "C", "C", "C", "C", "C", "C", "C", "C", "C", "C", "C", "C", "C", "C", "C", "C", "C", "C", "C", "C", "C", "C", "C", "C", "C", "C", "C", "C", "C", "C", "C", "C", "C", "C", "C", "C", "C", "C", "C", "C", "C", "C", "C", "C", "C", "C", "C", "C", "C", "C", "C", "C", "C", "C", "C", "C", "C", "Hf", "Hf", "Hf", "Hf", "Hf", "Co", "Co", "Co", "Co", "Co", "Hf", "Hf", "Hf", "Hf", "Hf", "Co", "Co", "Co", "Co", "Co", "Hf", "Hf", "Hf", "Hf", "Hf", "Co", "Co", "Co", "Co", "Co", "Hf", "Hf", "Hf", "Hf", "Hf"], "cartesian_positions_angstrom": [[-2.519, 5.045, -11.373], [-0.526, 1.138, -11.281], [1.554, 7.141, -11.259], [-1.55, 7.975, -11.256], [0.537, 3.918, -11.294], [-0.41, 5.862, -9.819], [0.42, 9.248, -9.822], [2.518, 5.037, -9.675], [-1.456, 3.002, -9.216], [1.464, 2.031, -9.219], [-1.262, 7.703, -8.442], [1.264, 7.412, -8.44], [-1.283, 5.147, -7.975], [3.828, 4.819, -7.995], [1.204, 5.259, -7.995], [-3.747, 4.928, -7.974], [-0.02, 2.517, -7.203], [2.516, 5.038, -7.156], [-2.514, 5.037, -7.13], [-0.018, 5.097, -7.126], [0.018, 10.007, -7.134], [2.467, 2.524, -7.09], [-2.463, 2.515, -7.089], [-0.002, 7.555, -7.03], [-0.004, 1.264, -6.296], [-0.001, 3.764, -6.291], [2.482, 3.773, -6.252], [2.554, 6.3, -6.252], [-2.535, 6.309, -6.234], [-2.498, 3.767, -6.232], [0.01, 8.8, -6.195], [-0.006, 6.312, -6.193], [1.244, 3.782, -5.355], [1.25, 1.257, -5.354], [1.27, 6.294, -5.335], [-3.766, 3.774, -5.327], [3.769, 3.778, -5.336], [-1.268, 6.3, -5.327], [-1.245, 1.251, -5.356], [-1.25, 3.777, -5.353], [1.251, 2.518, -4.459], [1.258, 5.036, -4.454], [-3.777, 5.036, -4.45], [1.271, 7.552, -4.451], [-1.271, 7.558, -4.449], [-1.251, 2.514, -4.459], [3.778, 5.037, -4.453], [-1.258, 5.034, -4.454], [0.0, 0.0, -3.561], [0.0, 2.518, -3.561], [-2.518, 2.518, -3.561], [-2.518, 5.036, -3.561], [2.518, 2.518, -3.561], [2.518, 5.036, -3.561], [0.0, 5.036, -3.561], [0.0, 7.553, -3.561], [0.0, 1.259, -2.67], [0.0, 3.777, -2.67], [-2.518, 3.777, -2.67], [-2.518, 6.294, -2.67], [2.518, 3.777, -2.67], [2.518, 6.294, -2.67], [0.0, 6.294, -2.67], [0.0, 8.812, -2.67], [-3.777, 3.777, -1.78], [1.259, 1.259, -1.78], [-1.259, 1.259, -1.78], [-1.259, 3.777, -1.78], [-1.259, 6.294, -1.78], [3.777, 3.777, -1.78], [1.259, 3.777, -1.78], [1.259, 6.294, -1.78], [-3.777, 5.036, -0.89], [1.259, 2.518, -0.89], [-1.259, 2.518, -0.89], [-1.259, 5.036, -0.89], [-1.259, 7.553, -0.89], [3.777, 5.036, -0.89], [1.259, 5.036, -0.89], [1.259, 7.553, -0.89], [-2.518, 2.518, 0.0], [-2.518, 5.036, 0.0], [0.0, 0.0, 0.0], [0.0, 2.518, 0.0], [0.0, 5.036, 0.0], [0.0, 7.553, 0.0], [2.518, 2.518, 0.0], [2.518, 5.036, 0.0], [-2.518, 3.777, 0.89], [-2.518, 6.294, 0.89], [0.0, 1.259, 0.89], [0.0, 3.777, 0.89], [0.0, 6.294, 0.89], [0.0, 8.812, 0.89], [2.518, 3.777, 0.89], [2.518, 6.294, 0.89], [-1.259, 1.259, 1.78], [-1.259, 3.777, 1.78], [-3.777, 3.777, 1.78], [1.259, 1.259, 1.78], [1.259, 3.777, 1.78], [1.259, 6.294, 1.78], [-1.259, 6.294, 1.78], [3.777, 3.777, 1.78], [-1.259, 2.518, 2.67], [-1.259, 5.036, 2.67], [-3.777, 5.036, 2.67], [1.259, 2.518, 2.67], [1.259, 5.036, 2.67], [1.259, 7.553, 2.67], [-1.259, 7.553, 2.67], [3.777, 5.036, 2.67], [0.0, 0.0, 3.561], [0.0, 2.518, 3.561], [-2.518, 2.518, 3.561], [-2.518, 5.036, 3.561], [2.518, 2.518, 3.561], [2.518, 5.036, 3.561], [0.0, 5.036, 3.561], [0.0, 7.553, 3.561], [-0.0, 6.305, 4.45], [0.0, 8.798, 4.449], [-2.519, 6.308, 4.449], [-2.521, 3.763, 4.452], [2.518, 6.308, 4.446], [0.003, 1.272, 4.451], [2.518, 3.766, 4.451], [0.001, 3.764, 4.448], [1.257, 3.761, 5.338], [1.262, 6.303, 5.336], [-1.253, 8.803, 5.34], [1.262, 1.277, 5.346], [-1.256, 1.273, 5.338], [-1.262, 3.763, 5.339], [-1.266, 6.305, 5.34], [1.255, 8.804, 5.345], [1.26, 5.033, 6.172], [3.787, 5.042, 6.185], [-1.27, 5.03, 6.186], [-3.777, 5.04, 6.195], [-1.251, 7.554, 6.276], [1.258, 7.55, 6.279], [-1.265, 2.518, 6.284], [1.261, 2.522, 6.291], [-0.011, 5.042, 7.017], [2.53, 5.028, 7.017], [-2.535, 5.026, 7.061], [-5.019, 5.051, 7.061], [-0.0, 7.548, 7.204], [2.53, 2.525, 7.199], [2.517, 7.541, 7.213], [-0.008, 2.532, 7.209], [0.006, 3.88, 8.002], [2.512, 6.19, 8.003], [-0.009, 6.201, 8.023], [2.526, 3.869, 8.023], [-0.004, 8.899, 8.018], [-2.513, 6.212, 8.018], [-2.515, 3.835, 8.061], [-0.001, 1.206, 8.062], [1.276, 4.23, 8.803], [1.241, 5.842, 8.805], [-1.271, 5.892, 8.861], [3.788, 4.182, 8.861], [3.74, 5.875, 8.863], [-1.22, 4.199, 8.863], [-3.737, 6.031, 8.902], [-3.816, 4.042, 8.901], [1.519, 1.59, 10.302], [1.002, 8.486, 10.301], [-1.256, 7.554, 10.587], [-0.29, 0.342, 10.763], [-2.223, 4.696, 10.766], [1.91, 6.56, 10.765], [0.617, 3.518, 10.763], [-0.195, 5.593, 12.426], [2.71, 4.484, 12.424], [0.79, 8.558, 12.463], [-3.308, 6.549, 12.463], [-1.262, 2.521, 12.527], [-1.26, 7.558, 13.903], [-0.265, 0.486, 13.948], [-2.255, 4.55, 13.956], [0.741, 3.529, 13.949], [1.772, 6.545, 13.965], [-3.272, 6.552, 15.544], [0.754, 8.559, 15.556], [-0.255, 5.552, 15.551], [-1.266, 2.52, 15.556], [2.766, 4.524, 15.547], [-0.255, 0.503, 17.108], [-1.259, 7.56, 17.136], [-2.269, 4.535, 17.123], [1.759, 6.545, 17.155], [0.747, 3.532, 17.111], [-3.264, 6.554, 18.706], [0.761, 8.553, 18.711], [-0.27, 5.552, 18.708], [-1.274, 2.517, 18.702], [2.767, 4.532, 18.689], [-0.245, 0.508, 20.246], [-1.269, 7.577, 20.376], [-2.273, 4.534, 20.302], [1.764, 6.527, 20.383], [0.739, 3.528, 20.247]]}}], "notes_on_the_results": {"notes": ["the search could add or remove atoms at the chemical potentials given, as if from a reservoir, and the interface energy includes what that gained; had the two crystals been their only source, with pure elements left over, the same cells would give 3.37 J/m², or less if those elements reacted in turn", "the learned potential has no spin; in r²SCAN the moments were started parallel, and some may have turned over; no other start was tried, though another order may lie lower, and the real crystal may be antiferromagnetic or nonmagnetic"]}, "run_times": ["structure search with the learned potential PET-MAD (205 atoms): 1,691 s on 16 vCPUs (AMD EPYC).", "r²SCAN relaxation in our DFT code (205 atoms): 1,620 s on 16 vCPUs (AMD EPYC).", "r²SCAN single point in our DFT code (205 atoms): 4,485 s on 16 vCPUs (AMD EPYC).", "r²SCAN relaxation of the bulk contact, strained and unstrained, in our DFT code (2 atoms): 28 s on 4 vCPUs (AMD EPYC)."]}